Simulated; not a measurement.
{"formula": "Ta6Nb5Al", "space_group": "Immm", "property": "Bader charges", "method": {"name": "r²SCAN, with Bader's analysis of the density", "program": "our DFT code", "known_error": "In our tests on over 100 crystals, our DFT code's and VASP's mean charges of an element differed by 0.01 e in the median, and by about 0.3 e at most, in perchlorates, where our DFT code's match a calculation with all the electrons."}, "notes": ["Sites are numbered by element in the order of the structure's list, and are given only where an element's atoms differ by 0.05 e or more.", "A Bader charge is not an oxidation state: in a salt it's usually smaller, and in an alloy it also counts how the atoms share the space.", "Our own script averages the atoms' charges, and gives any maximum of the density on a bond between two like atoms of a non-metal or metalloid to those atoms.", "Electrons between the atoms, as in an electride, count as an atom's unless the density has a maximum there.", "The values leave out spin–orbit coupling."], "values": {"mean_charges_e": {"Ta": -0.09, "Nb": 0.12, "Al": -0.05}, "charges_of_unlike_sites_e": {"Ta1": -0.13, "Ta2": -0.07, "Nb1": 0.17, "Nb2": 0.09, "Nb3": 0.13}, "mean_basin_volumes_Å3": {"Ta": 18.7, "Nb": 17.3, "Al": 15.0}}, "structure": {"cell": {"a": 4.648, "b": 9.342, "c": 9.855}, "sites": [["Ta", "4g", 0, 0.2566, 0], ["Ta", "8l", 0, 0.2486, 0.3335], ["Nb", "2b", 0, 0.5, 0.5], ["Nb", "4i", 0, 0, 0.1686], ["Nb", "4j", 0.5, 0, 0.3297], ["Al", "2c", 0.5, 0.5, 0]], "relaxed_in": "r²SCAN", "starting_structure": "a calculated one from the Alexandria database"}, "ground_state": {"method": "r²SCAN", "program": "our DFT code", "energy_above_hull_meV_per_atom": 61, "magnetic_order": "none"}, "run_times": {"this_property": ["Our DFT code, r²SCAN single point with Bader charges (12 atoms, 432 k-points): 22 s on 16 vCPUs (AMD EPYC)."]}}